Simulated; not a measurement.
{"formula": "CdMoTeO6", "space_group": "P-42_1m", "property": "an insulator's gap by self-consistent GW, with excitons in the screening", "method": {"name": "QSGW with the vertex, starting from the crystal as relaxed in r²SCAN+rVV10", "program": "VASP 6.6.1; our DFT code", "as_run": ["QSGW with the vertex, by VASP on top of our DFT code's G₀W₀, on the structure that r²SCAN+rVV10 relaxed in our DFT code, without spin–orbit coupling or phonons. Starting from HSE06, the levels and orbitals are iterated in both G and the screening, first plainly and then with the attraction between electrons and holes in the screening."], "by_quantity": ["band gap, least direct gap: QSGW with the vertex"], "in_general": "Quasiparticle self-consistent GW, with a vertex that adds the attraction between electrons and holes to its screening, and so removes most of plain QSGW's excess. A like method missed measured gaps by 0.3 eV on average over 101 crystals (Großmann and colleagues, 2025). Spin–orbit coupling and phonons, which both narrow gaps, are left out. Our DFT code calculates the first step and VASP the further cycles. Our own scripts extrapolate the first step in plane waves and k-points, add the cycles' change, corrected for their coarse mesh, and interpolate onto denser bands.", "caveats": ["The vertex's step is from 8 k-points, with 60 filled bands and 20 empty ones. The numerical error is about ±0.50 eV, its largest part from the vertex's bands and cycles."]}, "notes": ["QSGW with the vertex, by VASP on top of our DFT code's G₀W₀, on the structure that r²SCAN+rVV10 relaxed in our DFT code, without spin–orbit coupling or phonons. Starting from HSE06, the levels and orbitals are iterated in both G and the screening, first plainly and then with the attraction between electrons and holes in the screening.", "The attraction between electrons and holes makes the electrons screen more strongly, and that is what narrows the gap."], "structure": {"cell": {"a": 5.261, "c": 8.991}, "sites": [["Cd", "2a", 0, 0, 0], ["Mo", "2c", 0, 0.5, 0.3155], ["Te", "2c", 0, 0.5, 0.7383], ["O", "4e", 0.1821, 0.6821, 0.4321], ["O", "4e", 0.2823, 0.7823, 0.7869], ["O", "4e", 0.306, 0.806, 0.1258]], "relaxed_in": "r²SCAN+rVV10", "starting_structure": "a measured one from the Crystallography Open Database"}, "values": {"band_gap_by_QSGW_with_the_vertex_in_eV": 5.4, "least_direct_gap_by_QSGW_with_the_vertex_in_eV": 5.51}, "notes_on_the_results": {"notes": ["Band gap by QSGW with the vertex: 5.40 eV, indirect, from A to R. The least direct gap is 5.51 eV, at R. In r²SCAN+rVV10 the valence-band top lies elsewhere, at a point near k = (0.21, 0, 0.5). Here k is in the reciprocal axes of the conventional cell.", "Between the two edge states HSE06 gives a gap of 4.33 eV, one step of GW from it gives 5.32, QSGW gives 5.74 and QSGW with the vertex gives 5.40.", "Spin–orbit coupling narrows r²SCAN's gap by 0.02 eV, which isn't included."], "on_the_method": {"uncertainty_of_the_calculation": {"band gap": "0.5 eV"}}}, "run_times": {"this_calculation": ["Our DFT code, G₀W₀@HSE06 quasiparticle energies with their ground state (18 atoms, 8 k-points, 651 bands, 100 eV screening cutoff): 1.7 min on 4 vCPUs (AMD EPYC).", "Our DFT code, G₀W₀@HSE06 quasiparticle energies with their ground state (18 atoms, 32 k-points, 651 bands, 100 eV screening cutoff): 4.0 min on 16 vCPUs (Intel Xeon).", "Our DFT code, G₀W₀@r²SCAN quasiparticle energies with their ground state, 3 runs (18 atoms, 4 k-points): from 16 s (651 bands, 100 eV screening cutoff) to 68 s (1,284 bands, 165 eV screening cutoff) on 4 vCPUs (AMD EPYC), summing to 1.9 min.", "Our DFT code, G₀W₀@r²SCAN quasiparticle energies with their ground state (18 atoms, 4 k-points, 2,455 bands, 260 eV screening cutoff): 52 s on 16 vCPUs (AMD EPYC).", "Our DFT code, r²SCAN+rVV10 single point with band energies (18 atoms, 36 k-points, bands at 3 k-points): 9 s on 4 vCPUs (AMD EPYC).", "Our DFT code, r²SCAN single point, 2 runs (18 atoms): 18 s (36 k-points) and 24 s (150 k-points) on 4 vCPUs (AMD EPYC).", "Our DFT code, r²SCAN single point with band energies, 4 runs (18 atoms, 36 k-points): from 9 s (bands at 3 k-points) to 32 s (bands at 45 k-points) on 4 vCPUs (AMD EPYC), summing to 81 s.", "Our DFT code, r²SCAN+SOC single point with band energies (18 atoms, 36 k-points, with a search for the band edges over many further k-points): 16 s on 16 vCPUs (AMD EPYC)."]}}